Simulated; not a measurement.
{"formula": "Li2NiP2O7", "space_group": "P2_1", "property": "magnetic ground state among collinear orders", "method": {"name": "r²SCAN+U (U = 2.4 eV on Ni)", "program": "dft", "known_error": "On oxides and halides with a U in our tests, it told rightly whether a magnet has a net moment or is an antiferromagnet in 158 of 184, missed measured ordered moments by 0.3 μB on average, and gave an order to 10 of 11 that really have none. Its competing phases and elements may have used any of our builds. Put on one zero, their energies agreed within 0.13 meV per atom in nine of ten, but about one magnetic run in fifty ended in another state."}, "notes": ["The moments are spins alone, and a site's is that within a sphere whose radius is about 0.4 of its atom's shortest bond.", "In our tests on oxides of divalent Mn or Ni, the gap in r²SCAN with a U was mostly too narrow, by up to 1.8 eV."], "caution": "Some of these results are doubtful; see the notes after them.", "values": {"magnetic_order": "antiferromagnetic", "kind_of_order_is_decided_in_this_method": true, "net_moment_μB_per_formula_unit": 0.0, "site_moments_μB": {"Ni": [1.73, -1.73]}, "list_of_orders": [{"order": "the ground state's order (spins opposed in none of the Ni–Ni pairs at 4.93 Å, all at 5.12 Å, all at 5.76 Å and none at 7.07 Å)", "energy_meV_per_magnetic_atom": -2.7}, {"order": "spins opposed in all of the Ni–Ni pairs at 4.93 Å, none at 5.12 Å, all at 5.76 Å and none at 7.07 Å", "energy_meV_per_magnetic_atom": -2.4}, {"order": "spins opposed in all of the Ni–Ni pairs at 4.93 Å, none at 5.12 Å, none at 5.76 Å and all at 7.07 Å", "energy_meV_per_magnetic_atom": -1.7}, {"order": "spins opposed in none of the Ni–Ni pairs at 4.93 Å, all at 5.12 Å, none at 5.76 Å and all at 7.07 Å", "energy_meV_per_magnetic_atom": -1.6}, {"order": "parallel spins", "energy_meV_per_magnetic_atom": 0}]}, "structure": {"cell": {"a": 4.927, "b": 8.147, "c": 7.068, "beta": 109.23}, "sites": [["Li", "2a", 0.1483, 0, 0.4116], ["Li", "2a", 0.3343, 0.3276, 0.8508], ["Ni", "2a", 0.2968, 0.6867, 0.7797], ["P", "2a", 0.1061, 0.9987, 0.9811], ["P", "2a", 0.2891, 0.3902, 0.4141], ["O", "2a", 0.0776, 0.4946, 0.8824], ["O", "2a", 0.1058, 0.5172, 0.2462], ["O", "2a", 0.1187, 0.2331, 0.4016], ["O", "2a", 0.2699, 0.8394, 0.9953], ["O", "2a", 0.2994, 0.1481, 0.0154], ["O", "2a", 0.3213, 0.4794, 0.6099], ["O", "2a", 0.4203, 0.8645, 0.6128]], "relaxed_in": "r²SCAN+U (U = 2.4 eV on Ni)", "starting_structure": "a calculated one from the Materials Project"}, "ground_state": {"method": "r²SCAN+U", "program": "dft", "energy_above_hull_meV_per_atom": 9}, "notes_on_the_results": {"notes": ["By their coarse meshes of k-points, the list's energies can be several meV off.", "Only estimates put some other structures of this formula higher, so one may still be lower. They rest partly on stored DFT results in the DFT code's r²SCAN+U+rVV10, shifted by a fit to the scale of the DFT code's r²SCAN+U, and partly on structures that a learned potential relaxed, and DFT didn't.", "Spins are parallel out to 4.93 Å, and opposed in all of the Ni–Ni pairs at 5.12 Å and in all at 5.76 Å. The spins form alternating (010) layers, 4.1 Å apart.", "This is the lowest state found from 13 collinear starts. The list's distances and energies, per Ni, are from rougher runs with fewer k-points, on the structure relaxed from parallel spins. With the full k-points, and relaxed only where that promised a gain, this state lies 2.7 meV per Ni below parallel spins. Relaxing this order promised next to no gain, so its structure is the one to which the parallel start relaxed. The list leaves out further states, from −1.4 up."]}}